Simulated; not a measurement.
{"formula": "Tl3BiNp2O9", "space_group": "P-3m1", "property": "refractive index and optical absorption", "method": {"name": "r²SCAN by independent particles, moved to HSE06's gap, without excitons, local fields, phonons or spin–orbit coupling", "program": "dft", "known_error": "We have no test on magnets, and in our tests on 54 other crystals with direct gaps over 1.2 eV, it missed the refractive index measured below the gap by 3% on average."}, "notes": ["Spin–orbit coupling, which is left out, splits a partly filled f shell, and may change the gap and this spectrum markedly.", "The onsets share the error of HSE06's gap. We have no test on such magnets, and in our tests on four magnetic dioxides of actinides HSE06 missed the measured gap by 0.3 eV on average.", "The remaining notes are on the crystal's structure and ground state.", "A partly filled 5f shell has several states in r²SCAN, and a calculation can end in one that is up to 0.1 eV per atom above the lowest, with another gap and another ranking of the magnetic orders.", "The ground state's moments on neptunium are the spins alone, without the orbital moments that spin–orbit coupling brings. The real moments on neptunium, and their order, may be quite different, or they may vanish.", "r²SCAN puts the filled 5f levels of neptunium too high and the empty ones too low, so the real gap may be much wider than r²SCAN's, as it was by 1.5 to 2 eV in our tests of three dioxides.", "With spin–orbit coupling a gap in r²SCAN is usually too narrow, so it needn't be nearer the real one than the gap without.", "r²SCAN can choose the wrong magnetic order, or give one to a crystal that really has none."], "structure": {"cell": {"a": 6.125, "c": 7.522}, "sites": [["Tl", "1a", 0, 0, 0], ["Tl", "2d", "1/3", "2/3", 0.3395], ["Bi", "1b", 0, 0, 0.5], ["Np", "2d", "1/3", "2/3", 0.8384], ["O", "3e", 0.5, 0, 0], ["O", "6i", 0.1781, 0.8219, 0.6839]], "relaxed_in": "r²SCAN", "starting_structure": "a calculated one from the Alexandria database"}, "values": {"refractive_index_at_long_wavelengths": 2.56, "electronic_permittivity": 6.57, "refractive_index_at_589_nm": 2.77, "refractive_index_at_589_nm_by_polarisation": {"across c": 2.77, "along c": 2.78}, "birefringence_at_long_wavelengths": 0.005, "birefringence_at_589_nm": 0.007, "abbe_number": null, "onset_of_direct_absorption_at_1_per_μm_eV": 2.75, "onset_above_band_gap_eV": 0.18, "onset_of_direct_absorption_at_10_per_μm_eV": 2.97, "direct_absorption_at_589_nm_per_μm": 0, "efficiency_of_an_ideal_solar_cell_0.5_μm_thick_by_direct_absorption_percent": 7.3}, "ground_state": {"method": "r²SCAN", "program": "dft", "energy_above_hull_meV_per_atom": 34, "magnetic_order": "antiferromagnetic"}, "notes_on_the_results": {"notes": ["Every transition is moved up by 0.94 eV, which makes the least direct gap 2.70 eV, as in HSE06. The band gap in HSE06 is 2.57 eV, and without phonons nothing is absorbed between the two.", "The transition across r²SCAN's least direct gap, at A, is weak: its Kane energy 2|p|²/m is 0.17 eV, as a mean over polarisations (0.26 across c and 0.00 along c). That is summed over the 2 transitions within about 0.03 eV of the lowest. No transition at that point up to 3.0 eV higher has a mean Kane energy of 1 eV.", "Some polarisation reaches 1 per μm at 2.72 eV, and at 2.86 eV all of them do, a spread of 0.13 eV. By axis, it is first reached at 2.72 eV across c and 2.86 eV along c.", "Up to 10 eV, the mean ε₂, smoothed by 0.1 eV, has peaks of 5.5 at 3.5 eV, 7.4 at 4.4 eV, 7.1 at 6.6 eV and 8.2 at 8.1 eV.", "The mean index rises by 0.2282 from 656 to 486 nm, for an Abbe number of 7.8, which doesn't count, since the crystal absorbs at or near those wavelengths.", "Sunlight (AM1.5G) offers 5.4 mA/cm² above the band gap of 2.57 eV, of which a film 500 nm thick on a mirror, with no reflection at its front, absorbs 3.5 by direct transitions. With only the radiative loss of a perfect absorber with that gap, a film's efficiency would be 7.3%.", "In a magnet one shift for all transitions is crude, and those within an ion's own shell, which colour many such crystals, are missing. With Tl, Bi and Np, spin–orbit coupling could lower the edge by anything from almost nothing to about 1.2 eV, and no value from this spectrum is corrected for that. If p, d or f levels of Tl, Bi and Np form a band edge, spin–orbit coupling mixes them, which can brighten a weak or forbidden transition, though not one that parity forbids, and can shrink the spread between polarisations. r²SCAN misplaces the f levels of Np, so the transitions from or to them are unreliable."]}, "run_times": {"this_property": ["HSE06 single point with band energies, 2 runs (15 atoms, 36 k-points, bands at 3 k-points, spin-polarised): 2.3 to 2.7 min each on 16 vCPUs (Intel Xeon).", "PBEsol+U single point, 2 runs (15 atoms, 18 k-points, spin-polarised): 28 to 29 s each on 4 vCPUs (Intel Xeon).", "PBEsol+U search for the lowest filling of the orbitals (15 atoms, 18 k-points, spin-polarised, light settings): 27 s on 4 vCPUs (Intel Xeon).", "r²SCAN single point with independent-particle optics, 2 runs (15 atoms, 144 k-points, spin-polarised): 3.1 min (1 k-point for the optics, 47 empty bands) and 43 min (75 empty bands, k·p interpolation between the k-points) on 4 vCPUs (Intel Xeon).", "Together these used 4.5 vCPU-hours."]}}